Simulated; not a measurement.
{"formula": "NiPt5", "space_group": "P-62m", "property": "optical response and colour of a metal", "method": {"name": "r²SCAN", "program": "dft", "known_error": "In our tests on 21 metals, its reflectance near 633 nm missed the measured one by 4 percentage points in the median, but by 19 to 28 in copper, TiN and AuAl₂, and in an earlier test by 38 in VN."}, "notes": ["The spectrum is that of independent particles, without local fields or spin–orbit coupling. The free electrons' damping isn't calculated, but taken as 0.1 eV. The transitions between bands are smeared by 0.1 eV, and their lifetimes, which would smooth peaks and dips, are left out.", "A reflectance is a flat surface's at normal incidence, and the colour is that of its mirror reflection in daylight. They and ε are means over polarisations. The film is free-standing and has that mean ε, and the sunlight is AM1.5G. The sphere is far smaller than the wavelength, and a value for a range is a mean over photon energy.", "These are the figures of the magnetic order that is given, and can change much with that order. The plasma energy and colour can be far off if the moments are false.", "The lowest plasmon is taken as the first energy at which ε₁ rises through zero with an ε₂ under 2, or under 5 if that zero is sharp.", "The remaining notes are on the crystal's structure and ground state.", "r²SCAN can give a metal moments that are too large, or that the real one lacks, and can choose the wrong order."], "caution": "The crystal's structure or ground state is in some doubt; see the notes after the results.", "structure": {"cell": {"a": 4.713, "c": 4.621}, "sites": [["Ni", "1a", 0, 0, 0], ["Pt", "2c", "1/3", "2/3", 0], ["Pt", "3g", 0.3328, 0, 0.5]], "relaxed_in": "r²SCAN", "starting_structure": "a calculated one from the Alexandria database"}, "values": {"unscreened_plasma_energy_of_free_electrons_eV": 5.59, "least_unscreened_plasma_energy_over_polarisations_eV": 4.71, "polarisation_of_plasmon_and_onset": "across c", "lowest_plasmon_eV": null, "interband_onset_eV": null, "reflectance_percent": {"450 nm": 62, "550 nm": 68, "633 nm": 71, "650 nm": 72}, "permittivity_at_633_nm": {"ε1": -16, "ε2": 21}, "interband_ε2": {"0.5 eV": 143, "0.75 eV": 78, "1 eV": 51, "1.25 eV": 37, "1.5 eV": 31, "2 eV": 20, "3 eV": 14, "5 eV": 5.7}, "plasmonic_quality_−ε1/ε2_at_633_nm": 0.74, "colour_CIELAB": {"L*": 86, "a*": 1, "b*": 5, "C*": 5}, "sunlight_absorbed_by_an_opaque_piece_percent": 26, "daylight_through_a_10_nm_film_percent": 21, "width_of_hyperbolic_range_eV": 0.0, "absorption_of_a_small_sphere_in_water_um2_per_um3": {"400 to 700 nm": 14, "700 to 1350 nm": 2.7}, "mean_interband_ε2_from_800_to_2500_nm": 60}, "ground_state": {"method": "r²SCAN", "program": "dft", "energy_above_hull_meV_per_atom": 90, "magnetic_order": "ferromagnetic"}, "notes_on_the_results": {"notes": ["The free electrons' plasma energy is 5.59 eV (6.0 across c and 4.7 along c). The plasmon is given for light polarised across c, where the crystal conducts best. That polarisation's ε₁ first rises through zero at 6.54 eV, but with an ε₂ of 3.7 that is too damped to count as a plasmon. With such a loss a zero counts only if its width is under a fifth of its energy, and this one's width is 3.03 eV. That polarisation has no plasmon up to 24 eV.", "For light polarised across c, the ε₂ of the transitions between bands is already over 1 at 0.3 eV, the lowest energy that is looked at, so no onset is given.", "At 633 nm, depending on the polarisation, it reflects 72% across c and 70% along c, a contrast of 2 points.", "The absorption of a small sphere of it in water has no strong, clear peak between 0.5 and 5 eV, but rises to 92 μm² per μm³ by 5 eV. The sphere's plasmon needs ε₁ near −3.5 and a small ε₂.", "From 6.11 eV to 6.54 eV, ε₁ is negative for one polarisation and positive for another. But to count as hyperbolic it has to be larger in size than ε₂ in both, and no such range is 0.05 eV wide. Within that stretch it comes nearest at 6.35 eV, where ε is −0.35 + 3.8i across c and 0.34 + 3.8i along c.", "The remaining notes are on the crystal's structure and ground state.", "Another structure of this formula, one from Alexandria in space group Cmmm, lies 90 meV per atom below the crystal."]}, "run_times": {"this_property": ["r²SCAN single point with independent-particle optics (6 atoms, 1,584 k-points, 115 bands, k·p interpolation between the k-points, spin-polarised): 6.8 min on 4 vCPUs (Intel Xeon)."]}}